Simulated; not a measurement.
{"formula": "RhAsP", "space_group": "P2_1/c", "property": "Seebeck coefficient against doping and temperature", "of": {"carriers": "holes"}, "method": {"name": "Boltzmann equation at a constant relaxation time, on HSE06's bands with spin–orbit coupling, as our own script fitted them to its levels and r²SCAN's", "program": "The DFT code and BoltzTraP2 26.3.1", "known_error": "In our tests on 16 doped crystals with gaps under 1 eV in r²SCAN, it missed 66 measured coefficients by 20 μV/K in the median, and nine in ten by under 70."}, "notes": ["BoltzTraP2 interpolated the bands from 781 k-points that symmetry leaves distinct, and misses further points near the edges by about 2 meV.", "Each mass is that of one parabolic band with as many holes and the same conductivity or Seebeck coefficient. Those are of the holes alone, and count the undoped crystal's own among them.", "The values without an axis are for grains of all orientations side by side. In so low a symmetry the axes are the conductivity's principal ones, which are found anew at each doping and temperature.", "While one sign of carrier conducts, the coefficient depends on how the relaxation time changes with energy, and not on its length. The second set of values has scattering in proportion to the density of states, which in doped crystals missed measurements by more, nearly always falling short, and sometimes had the wrong sign.", "Doping only moves the Fermi level in the static crystal's bands, which is crude at 10²¹ per cm³. Phonon drag and polarons are left out, and whether the crystal can be so doped or so heated isn't calculated."], "caution": "Some of these results are doubtful; see the notes after them.", "values": {"net_doping_per_cm3": [1e+18, 1e+19, 1e+20, 1e+21], "seebeck_coefficient_microvolt_per_K": {"300 K": [482, 287, 109, 42], "600 K": [570, 374, 187, 78], "900 K": [400, 429, 249, 108]}, "seebeck_coefficient_with_scattering_by_density_of_states_microvolt_per_K": {"300 K": [427, 240, 88, 4], "600 K": [516, 320, 130, 6], "900 K": [483, 360, 169, 20]}, "seebeck_coefficient_by_axis_microvolt_per_K": {"best conducting": {"300 K": [482, 288, 110, 39], "600 K": [568, 371, 182, 73], "900 K": [454, 426, 241, 104]}, "second": {"300 K": [490, 294, 109, 36], "600 K": [569, 372, 182, 69], "900 K": [476, 425, 239, 97]}, "third": {"300 K": [459, 267, 109, 57], "600 K": [581, 390, 218, 101], "900 K": [142, 451, 292, 134]}}, "conductivity_over_relaxation_time_1e18_per_ohm_m_s": {"300 K": [0.077, 0.78, 8.4, 72], "600 K": [0.081, 0.81, 8.2, 67], "900 K": [0.18, 0.79, 7.6, 62]}, "conductivity_over_relaxation_time_by_axis_1e18_per_ohm_m_s": {"best conducting": {"300 K": [0.11, 1.1, 12, 91], "600 K": [0.12, 1.2, 12, 86], "900 K": [0.23, 1.1, 11, 80]}, "second": {"300 K": [0.089, 0.9, 10, 76], "600 K": [0.095, 0.95, 9.6, 71], "900 K": [0.19, 0.9, 8.7, 64]}, "third": {"300 K": [0.032, 0.32, 2.9, 47], "600 K": [0.032, 0.32, 3.3, 44], "900 K": [0.1, 0.36, 3.6, 41]}}, "undoped_seebeck_coefficient_microvolt_per_K": {"600 K": 415, "900 K": 291}, "undoped_seebeck_coefficient_with_scattering_by_density_of_states_microvolt_per_K": {"600 K": 744, "900 K": 495}, "undoped_seebeck_coefficient_by_axis_microvolt_per_K": {"best conducting": {"600 K": 559, "900 K": 381}, "second": {"600 K": 619, "900 K": 423}, "third": {"600 K": -171, "900 K": -64}}, "undoped_conductivity_over_relaxation_time_1e18_per_ohm_m_s": {"600 K": 0.0047, "900 K": 0.14}, "undoped_conductivity_over_relaxation_time_by_axis_1e18_per_ohm_m_s": {"best conducting": {"600 K": 0.0061, "900 K": 0.18}, "second": {"600 K": 0.0048, "900 K": 0.14}, "third": {"600 K": 0.0032, "900 K": 0.098}}, "undoped_carriers_of_each_sign_per_cm3": {"600 K": 4.5e+16, "900 K": 1.4e+18}, "fermi_level_below_the_valence_band_top_eV": {"300 K": [-0.07, -0.01, 0.09, 0.34], "600 K": [-0.21, -0.08, 0.06, 0.32], "900 K": [-0.31, -0.18, 0.01, 0.3]}, "conductivity_mass_in_electron_masses": {"300 K": [0.36, 0.36, 0.34, 0.39], "600 K": [0.35, 0.35, 0.34, 0.42], "900 K": [0.37, 0.37, 0.37, 0.46]}, "seebeck_mass_in_electron_masses": {"300 K": [0.91, 0.92, 0.86, 1.4], "600 K": [0.92, 0.92, 0.92, 1.3], "900 K": [1.0, 1.0, 1.0, 1.3]}, "highest_power_factor_over_relaxation_time_1e10_W_per_m_K2_s": {"300 K": 13, "600 K": 41, "900 K": 73}, "doping_at_that_power_factor_per_cm3": {"300 K": 7e+20, "600 K": 8e+20, "900 K": 8e+20}, "seebeck_coefficient_at_that_power_factor_microvolt_per_K": {"300 K": 49, "600 K": 88, "900 K": 120}, "with_a_coefficient_of_at_least_100_microvolt_per_K": {"highest_power_factor_over_relaxation_time_1e10_W_per_m_K2_s": {"300 K": 10, "600 K": 40}, "doping_at_that_power_factor_per_cm3": {"300 K": 7e+19, "600 K": 5e+20}, "seebeck_coefficient_at_that_power_factor_microvolt_per_K": {"300 K": 139, "600 K": 101}}, "gap_of_these_bands_eV": 0.87}, "structure": {"cell": {"a": 5.943, "b": 5.95, "c": 5.999, "beta": 112.81}, "sites": [["Rh", "4e", 0.2179, 0.0088, 0.208], ["As", "4e", 0.3407, 0.6222, 0.1376], ["P", "4e", 0.1587, 0.1281, 0.8199]], "relaxed_in": "r²SCAN", "starting_structure": "a calculated one, made by putting other elements into a structure from the Materials Project or the Crystallography Open Database and relaxing it with the learned potential PET-OMat"}, "ground_state": {"method": "r²SCAN", "program": "dft", "energy_above_hull_meV_per_atom": 0, "magnetic_order": "none"}, "notes_on_the_results": {"notes": ["The bands are r²SCAN's, corrected by a fit to HSE06's own levels at 52 k-points. Near the edges the fit misses a point that is left out of it by about 7 meV, on average.", "The bands have a gap of 0.87 eV, against a gap of 0.60 eV in r²SCAN with spin–orbit coupling. HSE06 was made self-consistent on a thin k-mesh, which can widen a narrow gap by about 0.05 eV.", "Within 0.3 eV of their top, the valence bands have maxima at a point near k = (0.42, 0.5, −0.54) (2 valleys), at a point near k = (0.42, 0.5, −0.56) (2 valleys, 0.03 eV lower), at a point near k = (0.5, 0.37, 0) (2 valleys, 0.19 eV lower) and at the zone-boundary point k = (0.5, 0, 0) (one valley, 0.26 eV lower). Here k is in the reciprocal axes of the conventional cell. Valleys with a barrier of under 15 meV between them count as one.", "The undoped crystal's own electrons and holes change the coefficient by 10 μV/K or more up to 10¹⁸ per cm³ at 900 K, and the second set's often at heavier doping and lower temperature too. Those values hang on the gap, and on giving electrons and holes the same relaxation time.", "The undoped values hang on the gap, and the coefficient above all on the assumption that electrons and holes have the same relaxation time. At 600 K they hold only for a perfect crystal, since a real one's defects can outnumber so few carriers. At 300 K the gap is too wide for the sums to give them.", "The highest power factor is sought among the dopings of 10¹⁷ to 10²¹ per cm³ that give the coefficient the carriers' own sign, and leave the Fermi level within 0.5 eV of the gap. At 300 and 600 K its coefficient is under 100 μV/K in size, so the carriers' own conduction of heat would leave a poor thermoelectric.", "The remaining notes are on the crystal's structure and ground state.", "At its size, the gap in r²SCAN is typically 20 to 40% too narrow, by our tests, and can be under half the real one."]}, "run_times": {"this_property": ["r²SCAN+SOC single point with band energies, 13 runs (12 atoms, 96 k-points): from 13 s (bands at 10 k-points) to 37 s (bands at 90 k-points) on 16 vCPUs (AMD EPYC), summing to 6.3 min.", "Gaussian-process model of a hybrid's correction to the bands, 4 runs: 2 to 3 s each on 4 vCPUs, summing to 10 s.", "HSE06+SOC single point with band energies, 4 runs (12 atoms, 3×3×3 k-mesh, light settings): from 87 s (bands at 9 k-points) to 2.0 min (bands at 12 k-points) on 16 vCPUs (AMD EPYC), summing to 7.0 min.", "BoltzTraP2, band interpolation and Boltzmann transport (12 atoms, 8 bands, 781 irreducible k-points): 26 s on 4 vCPUs (Intel Xeon).", "BoltzTraP2, band interpolation and search for valleys (12 atoms, 8 bands, 781 irreducible k-points): 25 s on 4 vCPUs (Intel Xeon).", "Together these used 3.6 vCPU-hours."]}}